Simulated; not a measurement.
{"material": "AuSn on AlN(0001)", "family": "contacts to nitride semiconductors", "design": {"semiconductor": "AlN", "face": "(0001)", "contact": "AuSn"}, "name": "AuSn on AlN(0001)", "semiconductor": "AlN", "semiconductor_face": "(0001)", "contact": "AuSn", "contact_structure": "relaxed from COD 1510301", "contact_space_group": "P6_3/mmc", "spin": "none, so any magnetic order is left out", "terminating_element": null, "segregated_element": null, "method": "Periodic cells of alternating semiconductor and contact, each with two interfaces and its own orientation of the contact, which takes the strain. The learned potential PET-MAD chose each cell's endings and arrangement. Our DFT code then relaxed all but the semiconductor's middle in r²SCAN (PAW, 480 eV). A barrier joins r²SCAN's Fermi level to the bulk's HSE06 band edges through the electrostatic potential in that middle, with spin–orbit coupling in the valence edge. It is the named face's, and the interface energy is the mean of that face's and the opposite one's. The interface energy is against the bulk semiconductor and the strained contact, whose strain energy is the learned potential's, at the chemical potentials given, and against the pure element for any added atoms. A relaxation has settled once its forces are under 0.12 eV/Å and the next step promises under 0.03 eV, or once they are under 0.35 eV/Å and two steps have gained under 0.03 eV.", "check_against_measurements": {"summary": "This method failed its comparison with measurements on such contacts. Against published electron barriers of 13 contacts on GaN and AlN, it was 1.16 eV off (root mean square), though studies of n-type and p-type layers differ by more than that among themselves. Within one study, the difference between two contacts was 1.00 eV off, which is worse than the 0.42 eV of predicting none. AlGaN₂, BN, most compounds and interface energies are unchecked. That comparison came before the search was made to favour stoichiometric faces, and a rerun of most of its cases was still worse than predicting none. The calculated gaps of GaN and AlN are 3.15 and 5.61 eV, against a measured 3.43 (Liu et al., MRS Proceedings) and 6.02 (Physical Review B 82, 075208, 2010). So these values are this method's, and aren't known to be a real contact's.", "properties": {}}, "notes": ["on this polar face the barrier is rough, as the potential's slope in the semiconductor's middle is followed in a straight line to the face", "every interface is clean and at 0 K; the search lets the outer 3 to 4 Å of each crystal mix, which for a reactive metal can take up most or all of the contact, as that may be only 11 Å thick", "the search is short and can miss the lowest arrangement, and the barriers have no image lowering or band bending", "the k-mesh is shifted to leave out the zone's centre, so states at a band's very edge aren't sampled; a negative barrier means that the Fermi level lies in the band, and its size is rough", "VASP supplied the band edges' small steps from the k-mesh to the true extrema, and the spin–orbit shift", "the search could add or remove outer atoms, so the element that meets the contact needn't be the one that usually ends this face"], "electron_barrier_eV": 2.46, "hole_barrier_eV": 3.15, "hse06_band_gap_eV": 5.61, "interface_energy_J_per_m2": 1.74, "values_are": "means over the cells", "cells_without_a_result": 0, "barrier_standard_error_eV": 0.14, "barrier_standard_error_is": "from the 0.27 eV by which such a contact's cells usually scatter", "chemical_potentials_against_the_elements_eV": {"Al": -1.63, "N": -1.63, "Au": -0.19, "Sn": -0.19}, "cells": [{"contact_face": "(0001)", "contact_strains_percent": [-5.7, -5.7], "area_angstrom2": 58.5, "formula": "Al63Au21N63Sn22", "electron_barrier_eV": 2.44, "hole_barrier_eV": 3.17, "interface_energy_J_per_m2": 1.63, "rough_electron_barrier_at_the_opposite_face_eV": 3.23, "k_mesh": [4, 4, 1], "largest_force_eV_per_angstrom": 0.113, "relaxation_settled": true, "thickest_mixed_layer_angstrom": 0.0, "contact_atoms": 43, "contact_atoms_over_3.6_angstrom_from_the_semiconductors": 29, "structure_from_the_learned_potential": {"lattice_angstrom": [[-1.553, 8.069, 0.0], [-6.212, -5.38, 0.0], [-1.456, 1.517, 39.795]], "species": ["Sn", "Sn", "Sn", "Sn", "Au", "Au", "Au", "Au", "Sn", "Sn", "Sn", "Sn", "N", "N", "N", "N", "N", "N", "N", "Al", "Al", "Al", "Al", "Al", "Al", "Al", "N", "N", "N", "N", "N", "N", "N", "Al", "Al", "Al", "Al", "Al", "Al", "Al", "N", "N", "N", "N", "N", "N", "N", "Al", "Al", "Al", "Al", "Al", "Al", "Al", "N", "N", "N", "N", "N", "N", "N", "Al", "Al", "Al", "Al", "Al", "Al", "Al", "N", "N", "N", "N", "N", "N", "N", "Al", "Al", "Al", "Al", "Al", "Al", "Al", "N", "N", "N", "N", "N", "N", "N", "Al", "Al", "Al", "Al", "Al", "Al", "Al", "N", "N", "N", "N", "N", "N", "N", "Al", "Al", "Al", "Al", "Al", "Al", "Al", "N", "N", "N", "N", "N", "N", "N", "Al", "Al", "Al", "Al", "Al", "Al", "Al", "N", "N", "N", "N", "N", "N", "N", "Al", "Al", "Al", "Al", "Al", "Al", "Al", "Au", "Au", "Au", "Au", "Au", "Sn", "Sn", "Sn", "Sn", "Sn", "Sn", "Au", "Au", "Au", "Au", "Sn", "Sn", "Sn", "Sn", "Au", "Au", "Au", "Au", "Sn", "Sn", "Sn", "Sn", "Au", "Au", "Au", "Au"], "cartesian_positions_angstrom": [[-1.873, 5.28, -15.586], [-4.994, 2.503, -15.245], [-4.3, -1.782, -15.07], [-1.228, 1.613, -15.083], [-1.606, -1.007, -13.99], [-4.806, 2.605, -12.546], [-4.593, -2.47, -12.461], [-1.449, 2.585, -12.491], [-6.272, -0.139, -12.401], [-3.269, 0.309, -12.361], [-3.213, 4.859, -12.399], [-5.966, -5.099, -12.393], [-3.108, 5.35, -10.288], [-4.654, -2.683, -10.224], [-6.209, -5.377, -10.271], [-3.107, 0.016, -10.254], [-4.67, 2.677, -10.244], [-6.218, -0.01, -10.233], [-1.55, 2.69, -10.211], [-1.552, -0.911, -9.706], [-3.104, 1.822, -9.652], [-4.659, -0.91, -9.65], [-4.681, 4.465, -9.667], [-6.204, 1.788, -9.661], [-6.213, -3.566, -9.658], [-1.553, 4.463, -9.644], [-1.554, -0.904, -7.806], [-4.657, -0.893, -7.764], [-4.657, 4.48, -7.773], [-3.109, 1.792, -7.764], [-6.217, 1.792, -7.772], [-1.554, 4.487, -7.761], [-6.21, -3.59, -7.765], [-3.102, -0.001, -7.173], [-0.004, -0.003, -7.175], [-3.109, 5.379, -7.17], [-4.662, 2.689, -7.167], [-1.553, 2.688, -7.168], [-4.657, -2.692, -7.169], [-6.211, 0.002, -7.164], [-4.659, -2.69, -5.275], [-6.212, -0.001, -5.273], [-3.102, -0.002, -5.279], [-4.662, 2.688, -5.274], [-0.004, -0.004, -5.28], [-1.553, 2.689, -5.275], [-3.107, 5.382, -5.278], [-6.212, -3.588, -4.68], [-1.554, 4.482, -4.678], [-4.658, -0.897, -4.679], [-6.214, 1.792, -4.677], [-1.553, -0.898, -4.675], [-3.106, 1.792, -4.68], [-4.66, 4.482, -4.678], [-6.212, -3.586, -2.781], [-1.553, 4.483, -2.781], [-4.659, -0.897, -2.781], [-6.212, 1.793, -2.781], [-1.553, -0.897, -2.781], [-3.106, 1.793, -2.781], [-4.659, 4.483, -2.781], [-4.659, -2.69, -2.193], [-6.212, 0.0, -2.193], [-3.106, 0.0, -2.193], [-4.659, 2.69, -2.193], [0.0, 0.0, -2.193], [-1.553, 2.69, -2.193], [-3.106, 5.38, -2.193], [-4.659, -2.69, -0.294], [-6.212, 0.0, -0.294], [-3.106, 0.0, -0.294], [-4.659, 2.69, -0.294], [0.0, 0.0, -0.294], [-1.553, 2.69, -0.294], [-3.106, 5.38, -0.294], [-6.212, -3.586, 0.294], [-1.553, 4.483, 0.294], [-4.659, -0.897, 0.294], [-6.212, 1.793, 0.294], [-1.553, -0.897, 0.294], [-3.106, 1.793, 0.294], [-4.659, 4.483, 0.294], [-6.212, -3.586, 2.193], [-1.553, 4.483, 2.193], [-4.659, -0.897, 2.193], [-6.212, 1.793, 2.193], [-1.553, -0.897, 2.193], [-3.106, 1.793, 2.193], [-4.659, 4.483, 2.193], [-4.659, -2.69, 2.781], [-6.212, 0.0, 2.781], [-3.106, 0.0, 2.781], [-4.659, 2.69, 2.781], [0.0, 0.0, 2.781], [-1.553, 2.69, 2.781], [-3.106, 5.38, 2.781], [-4.66, -2.684, 4.695], [-6.212, -0.001, 4.692], [-3.108, 0.001, 4.694], [-4.656, 2.691, 4.692], [-0.001, 0.002, 4.694], [-1.554, 2.691, 4.69], [-3.101, 5.379, 4.692], [-6.215, -3.581, 5.26], [-1.55, 4.481, 5.267], [-4.661, -0.891, 5.269], [-6.21, 1.792, 5.253], [-1.556, -0.897, 5.258], [-3.102, 1.794, 5.263], [-4.658, 4.487, 5.254], [-6.207, 1.794, 7.166], [-4.661, 4.491, 7.167], [-1.558, -0.9, 7.176], [-6.217, -3.58, 7.18], [-3.096, 1.795, 7.185], [-1.545, 4.482, 7.193], [-4.661, -0.884, 7.201], [0.003, -0.002, 7.704], [-4.655, 2.697, 7.711], [-3.105, 5.374, 7.732], [-4.662, -2.687, 7.724], [-3.099, 0.006, 7.744], [-6.218, 0.016, 7.756], [-1.552, 2.692, 7.764], [-1.552, 8.055, 9.616], [-4.649, 2.711, 9.622], [-3.105, 5.364, 9.656], [-4.673, -2.684, 9.655], [-1.548, 2.679, 9.722], [-3.09, -0.001, 9.696], [-6.218, 0.043, 9.711], [-1.535, -0.917, 10.206], [-4.66, -0.892, 10.204], [-6.192, 1.852, 10.255], [-6.193, -3.624, 10.234], [-3.14, 1.793, 10.286], [-4.671, 4.488, 10.236], [-1.553, 4.49, 10.304], [-6.652, 3.382, 12.441], [-2.584, 7.013, 12.682], [-4.28, 1.928, 12.713], [-4.484, 5.035, 12.7], [-1.599, 4.472, 12.861], [-1.564, 1.713, 12.99], [-5.013, -0.794, 12.96], [-4.251, -1.701, 15.624], [-4.966, 2.225, 15.428], [-1.834, 4.92, 15.574], [-1.108, 0.947, 15.729], [-4.226, 4.498, 16.838], [-7.256, 1.796, 16.898], [-3.466, 0.511, 17.007], [-6.521, -2.196, 17.049], [-3.392, 6.75, 18.502], [-6.507, 4.026, 18.529], [-2.696, 2.768, 18.474], [-5.775, 0.044, 18.556], [-4.179, 4.567, 20.004], [-7.319, 1.819, 20.064], [-3.389, 0.501, 20.03], [-6.591, -2.284, 20.05], [-1.822, 4.935, 21.572], [-4.984, 2.328, 21.463], [-1.077, 0.822, 21.651], [-4.278, -1.766, 21.498], [-4.267, 4.554, 23.023], [-7.042, 1.688, 23.281], [-3.591, 0.518, 23.019], [-6.568, -2.352, 23.198]]}, "structure_relaxed_in_r2scan": {"lattice_angstrom": [[-1.553, 8.069, 0.0], [-6.212, -5.38, 0.0], [-1.388, 1.686, 39.663]], "species": ["Sn", "Sn", "Sn", "Sn", "Au", "Au", "Au", "Au", "Sn", "Sn", "Sn", "Sn", "N", "N", "N", "N", "N", "N", "N", "Al", "Al", "Al", "Al", "Al", "Al", "Al", "N", "N", "N", "N", "N", "N", "N", "Al", "Al", "Al", "Al", "Al", "Al", "Al", "N", "N", "N", "N", "N", "N", "N", "Al", "Al", "Al", "Al", "Al", "Al", "Al", "N", "N", "N", "N", "N", "N", "N", "Al", "Al", "Al", "Al", "Al", "Al", "Al", "N", "N", "N", "N", "N", "N", "N", "Al", "Al", "Al", "Al", "Al", "Al", "Al", "N", "N", "N", "N", "N", "N", "N", "Al", "Al", "Al", "Al", "Al", "Al", "Al", "N", "N", "N", "N", "N", "N", "N", "Al", "Al", "Al", "Al", "Al", "Al", "Al", "N", "N", "N", "N", "N", "N", "N", "Al", "Al", "Al", "Al", "Al", "Al", "Al", "N", "N", "N", "N", "N", "N", "N", "Al", "Al", "Al", "Al", "Al", "Al", "Al", "Au", "Au", "Au", "Au", "Au", "Sn", "Sn", "Sn", "Sn", "Sn", "Sn", "Au", "Au", "Au", "Au", "Sn", "Sn", "Sn", "Sn", "Au", "Au", "Au", "Au", "Sn", "Sn", "Sn", "Sn", "Au", "Au", "Au", "Au"], "cartesian_positions_angstrom": [[-1.955, 5.115, -15.531], [-5.035, 2.437, -15.178], [-4.321, -1.803, -15.074], [-1.212, 1.568, -14.982], [-1.507, -1.023, -13.949], [-4.79, 2.542, -12.473], [-4.539, -2.387, -12.431], [-1.457, 2.615, -12.434], [-6.321, -0.14, -12.394], [-3.255, 0.26, -12.371], [-3.248, 4.846, -12.4], [-5.921, -5.0, -12.408], [-3.112, 5.349, -10.259], [-4.651, -2.678, -10.183], [-6.204, -5.367, -10.262], [-3.102, 0.017, -10.233], [-4.665, 2.68, -10.183], [-6.222, -0.006, -10.206], [-1.552, 2.692, -10.155], [-1.545, -0.907, -9.718], [-3.103, 1.818, -9.645], [-4.659, -0.902, -9.651], [-4.679, 4.47, -9.656], [-6.208, 1.793, -9.662], [-6.211, -3.564, -9.656], [-1.558, 4.468, -9.638], [-1.551, -0.901, -7.794], [-4.656, -0.889, -7.747], [-4.656, 4.483, -7.745], [-3.109, 1.79, -7.737], [-6.22, 1.793, -7.753], [-1.555, 4.489, -7.738], [-6.208, -3.59, -7.743], [-3.099, -0.002, -7.176], [-0.005, -0.002, -7.177], [-3.108, 5.384, -7.172], [-4.663, 2.688, -7.172], [-1.552, 2.689, -7.174], [-4.657, -2.689, -7.173], [-6.212, 0.003, -7.168], [-4.659, -2.689, -5.266], [-6.21, 0.001, -5.264], [-3.102, -0.003, -5.27], [-4.661, 2.689, -5.266], [-0.004, -0.002, -5.27], [-1.553, 2.691, -5.266], [-3.107, 5.383, -5.267], [-6.213, -3.586, -4.687], [-1.553, 4.484, -4.686], [-4.657, -0.897, -4.686], [-6.213, 1.794, -4.685], [-1.553, -0.897, -4.68], [-3.106, 1.793, -4.688], [-4.66, 4.483, -4.686], [-6.212, -3.586, -2.781], [-1.553, 4.483, -2.781], [-4.659, -0.897, -2.781], [-6.212, 1.793, -2.781], [-1.553, -0.897, -2.781], [-3.106, 1.793, -2.781], [-4.659, 4.483, -2.781], [-4.659, -2.69, -2.193], [-6.212, 0.0, -2.193], [-3.106, 0.0, -2.193], [-4.659, 2.69, -2.193], [0.0, 0.0, -2.193], [-1.553, 2.69, -2.193], [-3.106, 5.38, -2.193], [-4.659, -2.69, -0.294], [-6.212, 0.0, -0.294], [-3.106, 0.0, -0.294], [-4.659, 2.69, -0.294], [0.0, 0.0, -0.294], [-1.553, 2.69, -0.294], [-3.106, 5.38, -0.294], [-6.212, -3.586, 0.294], [-1.553, 4.483, 0.294], [-4.659, -0.897, 0.294], [-6.212, 1.793, 0.294], [-1.553, -0.897, 0.294], [-3.106, 1.793, 0.294], [-4.659, 4.483, 0.294], [-6.212, -3.586, 2.193], [-1.553, 4.483, 2.193], [-4.659, -0.897, 2.193], [-6.212, 1.793, 2.193], [-1.553, -0.897, 2.193], [-3.106, 1.793, 2.193], [-4.659, 4.483, 2.193], [-4.659, -2.69, 2.781], [-6.212, 0.0, 2.781], [-3.106, 0.0, 2.781], [-4.659, 2.69, 2.781], [0.0, 0.0, 2.781], [-1.553, 2.69, 2.781], [-3.106, 5.38, 2.781], [-4.657, -2.686, 4.684], [-6.207, 0.0, 4.682], [-3.101, 0.002, 4.684], [-4.65, 2.692, 4.681], [0.005, 0.003, 4.683], [-1.547, 2.691, 4.682], [-3.096, 5.382, 4.682], [-6.209, -3.584, 5.274], [-1.544, 4.482, 5.275], [-4.654, -0.891, 5.275], [-6.205, 1.794, 5.262], [-1.547, -0.894, 5.271], [-3.096, 1.794, 5.272], [-4.652, 4.488, 5.26], [-6.196, 1.797, 7.156], [-4.649, 4.495, 7.154], [-1.542, -0.892, 7.174], [-6.205, -3.586, 7.18], [-3.089, 1.795, 7.176], [-1.538, 4.482, 7.18], [-4.65, -0.886, 7.182], [0.023, -0.008, 7.755], [-4.645, 2.702, 7.736], [-3.094, 5.38, 7.753], [-4.648, -2.686, 7.748], [-3.092, 0.006, 7.77], [-6.205, 0.017, 7.775], [-1.542, 2.692, 7.787], [-1.516, 8.04, 9.655], [-4.628, 2.734, 9.619], [-3.094, 5.383, 9.648], [-4.651, -2.685, 9.65], [-1.538, 2.682, 9.711], [-3.088, 0.001, 9.693], [-6.199, 0.034, 9.679], [-1.523, -0.904, 10.247], [-4.655, -0.897, 10.244], [-6.134, 1.827, 10.34], [-6.18, -3.617, 10.251], [-3.136, 1.797, 10.3], [-4.646, 4.502, 10.256], [-1.537, 4.504, 10.312], [-6.968, 3.648, 12.53], [-2.853, 7.066, 12.74], [-4.705, 1.915, 12.656], [-4.515, 4.803, 12.748], [-1.728, 4.56, 12.828], [-1.853, 1.726, 12.977], [-5.217, -0.795, 12.91], [-4.276, -1.797, 15.522], [-4.939, 2.117, 15.458], [-1.852, 4.818, 15.559], [-1.139, 0.897, 15.696], [-4.228, 4.407, 16.837], [-7.272, 1.721, 16.862], [-3.482, 0.386, 17.017], [-6.519, -2.25, 17.05], [-3.372, 6.703, 18.45], [-6.5, 3.995, 18.457], [-2.683, 2.696, 18.45], [-5.792, 0.011, 18.542], [-4.177, 4.502, 19.922], [-7.324, 1.835, 20.006], [-3.375, 0.433, 19.975], [-6.574, -2.363, 20.029], [-1.825, 4.939, 21.442], [-4.976, 2.288, 21.404], [-1.088, 0.808, 21.638], [-4.233, -1.805, 21.404], [-4.23, 4.543, 22.93], [-7.08, 1.796, 23.196], [-3.559, 0.513, 22.956], [-6.521, -2.233, 23.109]]}}, {"contact_face": "(0001)", "contact_strains_percent": [7.0, 7.0], "area_angstrom2": 75.2, "formula": "Al82Au22N81Sn25", "electron_barrier_eV": 2.34, "hole_barrier_eV": 3.26, "interface_energy_J_per_m2": 1.53, "rough_electron_barrier_at_the_opposite_face_eV": 2.73, "k_mesh": [4, 4, 1], "largest_force_eV_per_angstrom": 0.034, "relaxation_settled": true, "thickest_mixed_layer_angstrom": 0.0, "contact_atoms": 47, "contact_atoms_over_3.6_angstrom_from_the_semiconductors": 29, "structure_from_the_learned_potential": {"lattice_angstrom": [[9.318, 0.0, 0.0], [-4.659, 8.069, 0.0], [-0.587, -1.902, 38.262]], "species": ["Sn", "Sn", "Sn", "Sn", "Au", "Au", "Au", "Au", "Sn", "Sn", "Sn", "Sn", "Sn", "Al", "N", "N", "N", "N", "N", "N", "N", "N", "N", "Al", "Al", "Al", "Al", "Al", "Al", "Al", "Al", "Al", "N", "N", "N", "N", "N", "N", "N", "N", "N", "Al", "Al", "Al", "Al", "Al", "Al", "Al", "Al", "Al", "N", "N", "N", "N", "N", "N", "N", "N", "N", "Al", "Al", "Al", "Al", "Al", "Al", "Al", "Al", "Al", "N", "N", "N", "N", "N", "N", "N", "N", "N", "Al", "Al", "Al", "Al", "Al", "Al", "Al", "Al", "Al", "N", "N", "N", "N", "N", "N", "N", "N", "N", "Al", "Al", "Al", "Al", "Al", "Al", "Al", "Al", "Al", "N", "N", "N", "N", "N", "N", "N", "N", "N", "Al", "Al", "Al", "Al", "Al", "Al", "Al", "Al", "Al", "N", "N", "N", "N", "N", "N", "N", "N", "N", "Al", "Al", "Al", "Al", "Al", "Al", "Al", "Al", "Al", "N", "N", "N", "N", "N", "N", "N", "N", "N", "Al", "Al", "Al", "Al", "Al", "Al", "Al", "Al", "Al", "N", "N", "N", "N", "N", "N", "N", "N", "N", "Al", "Al", "Al", "Al", "Al", "Al", "Al", "Al", "Al", "Au", "Au", "Au", "Au", "Au", "Au", "Sn", "Sn", "Sn", "Sn", "Sn", "Sn", "Sn", "Sn", "Au", "Au", "Au", "Au", "Sn", "Sn", "Sn", "Sn", "Au", "Au", "Au", "Au", "Sn", "Sn", "Sn", "Sn", "Au", "Au", "Au", "Au"], "cartesian_positions_angstrom": [[6.062, 1.602, -15.606], [1.228, 1.406, -15.363], [3.633, 5.524, -15.505], [-0.72, 5.542, -15.24], [3.003, 2.806, -13.715], [5.709, 2.499, -13.07], [3.205, 5.624, -12.844], [-0.288, 5.534, -12.548], [1.466, 7.82, -12.503], [0.037, -0.01, -12.52], [3.062, 0.164, -12.454], [-0.999, 2.845, -12.451], [6.103, 5.248, -12.45], [3.074, 3.482, -11.347], [1.545, 8.054, -10.314], [-1.503, 2.702, -10.288], [-4.65, 8.058, -10.301], [-0.029, 5.398, -10.244], [3.096, 5.244, -10.283], [6.198, 5.36, -10.248], [3.094, 0.012, -10.246], [4.544, 2.738, -10.26], [1.663, 2.737, -10.247], [6.19, 1.819, -9.786], [3.102, 7.121, -9.745], [0.062, 1.804, -9.71], [-0.009, 7.167, -9.68], [-1.546, 4.489, -9.669], [-3.107, 7.158, -9.678], [1.468, 4.515, -9.604], [4.698, 4.493, -9.567], [3.106, 1.729, -9.528], [6.207, 1.8, -7.852], [3.106, 7.156, -7.834], [0.019, 1.791, -7.809], [-0.005, 7.179, -7.781], [-3.103, 7.166, -7.785], [-1.558, 4.484, -7.773], [1.537, 4.492, -7.734], [4.663, 4.488, -7.716], [3.108, 1.777, -7.689], [6.217, 0.007, -7.214], [7.765, 2.68, -7.209], [4.654, 8.065, -7.199], [-0.015, 5.39, -7.155], [4.677, 2.681, -7.153], [3.097, 5.388, -7.154], [1.545, 2.693, -7.147], [-3.097, 5.383, -7.147], [-1.554, 8.049, -7.138], [-0.003, -0.002, -5.296], [-1.554, 2.684, -5.3], [-3.103, 5.381, -5.265], [3.104, -0.009, -5.26], [1.548, 2.69, -5.264], [-0.005, 5.382, -5.269], [6.215, 0.002, -5.304], [4.667, 2.686, -5.268], [3.103, 5.383, -5.269], [3.104, 7.176, -4.679], [6.218, 1.789, -4.678], [4.659, 4.483, -4.675], [-3.111, 7.172, -4.67], [-0.005, 1.79, -4.68], [-1.553, 4.477, -4.676], [0.005, 7.174, -4.675], [3.106, 1.791, -4.676], [1.549, 4.485, -4.673], [3.106, 7.173, -2.781], [6.212, 1.793, -2.781], [4.659, 4.483, -2.781], [-3.106, 7.173, -2.781], [0.0, 1.793, -2.781], [-1.553, 4.483, -2.781], [0.0, 7.173, -2.781], [3.106, 1.793, -2.781], [1.553, 4.483, -2.781], [0.0, 0.0, -2.193], [-1.553, 2.69, -2.193], [-3.106, 5.38, -2.193], [3.106, 0.0, -2.193], [1.553, 2.69, -2.193], [0.0, 5.38, -2.193], [6.212, 0.0, -2.193], [4.659, 2.69, -2.193], [3.106, 5.38, -2.193], [0.0, 0.0, -0.294], [-1.553, 2.69, -0.294], [-3.106, 5.38, -0.294], [3.106, 0.0, -0.294], [1.553, 2.69, -0.294], [0.0, 5.38, -0.294], [6.212, 0.0, -0.294], [4.659, 2.69, -0.294], [3.106, 5.38, -0.294], [3.106, 7.173, 0.294], [6.212, 1.793, 0.294], [4.659, 4.483, 0.294], [-3.106, 7.173, 0.294], [0.0, 1.793, 0.294], [-1.553, 4.483, 0.294], [0.0, 7.173, 0.294], [3.106, 1.793, 0.294], [1.553, 4.483, 0.294], [3.106, 7.173, 2.193], [6.212, 1.793, 2.193], [4.659, 4.483, 2.193], [-3.106, 7.173, 2.193], [0.0, 1.793, 2.193], [-1.553, 4.483, 2.193], [0.0, 7.173, 2.193], [3.106, 1.793, 2.193], [1.553, 4.483, 2.193], [0.0, 0.0, 2.781], [-1.553, 2.69, 2.781], [-3.106, 5.38, 2.781], [3.106, 0.0, 2.781], [1.553, 2.69, 2.781], [0.0, 5.38, 2.781], [6.212, 0.0, 2.781], [4.659, 2.69, 2.781], [3.106, 5.38, 2.781], [0.003, 0.0, 4.69], [-1.552, 2.693, 4.69], [-3.101, 5.383, 4.693], [3.106, -0.008, 4.693], [1.546, 2.686, 4.694], [-0.007, 5.384, 4.693], [6.211, -0.0, 4.694], [4.664, 2.686, 4.691], [3.105, 5.386, 4.691], [3.11, 7.184, 5.265], [6.224, 1.791, 5.264], [4.662, 4.486, 5.241], [-3.109, 7.174, 5.272], [-0.012, 1.787, 5.269], [-1.554, 4.481, 5.272], [0.001, 7.174, 5.272], [3.106, 1.787, 5.24], [1.547, 4.487, 5.241], [3.105, 1.786, 7.145], [1.546, 4.489, 7.147], [4.66, 4.484, 7.146], [6.234, 1.793, 7.184], [3.116, 7.194, 7.186], [-0.022, 1.782, 7.195], [-3.109, 7.173, 7.204], [-1.554, 4.484, 7.204], [0.003, 7.176, 7.206], [1.545, 2.687, 7.666], [4.665, 2.685, 7.668], [3.105, 5.389, 7.673], [3.102, 0.01, 7.741], [0.005, 5.375, 7.744], [6.198, 5.373, 7.741], [6.221, 0.007, 7.763], [-1.552, 2.7, 7.794], [-4.652, 8.068, 7.796], [1.54, 2.684, 9.554], [4.667, 2.675, 9.563], [3.099, 5.394, 9.569], [3.102, 0.046, 9.689], [6.151, 5.346, 9.677], [0.036, 5.359, 9.694], [6.227, 0.01, 9.714], [-1.55, 2.729, 9.782], [-4.627, 8.058, 9.786], [3.098, 1.866, 10.155], [1.609, 4.443, 10.16], [4.584, 4.437, 10.175], [-0.023, 7.166, 10.256], [6.184, 1.823, 10.283], [3.115, 7.137, 10.288], [0.035, 1.819, 10.296], [-3.048, 7.123, 10.326], [-1.57, 4.564, 10.329], [3.09, 3.599, 12.256], [-1.696, 6.211, 12.514], [0.739, 7.653, 12.638], [0.698, 2.235, 12.744], [5.596, 2.368, 12.771], [3.231, 6.405, 12.794], [3.021, 0.843, 13.529], [5.463, 5.002, 13.539], [0.674, 4.944, 13.528], [7.826, 0.974, 13.472], [-1.59, 6.295, 15.596], [5.388, 2.323, 15.642], [0.786, 2.288, 15.673], [3.1, 6.287, 15.663], [5.429, 4.99, 16.505], [7.739, 0.944, 16.307], [0.745, 4.982, 16.392], [3.109, 0.908, 16.391], [-1.592, 3.618, 17.889], [-3.878, 7.677, 17.885], [3.108, 3.655, 17.907], [0.788, 7.651, 17.891], [5.428, 5.008, 19.31], [7.744, 0.934, 19.113], [0.71, 4.967, 19.145], [3.17, 0.963, 19.131], [5.496, 2.328, 20.588], [3.144, 6.357, 20.513], [0.757, 2.321, 20.552], [-1.601, 6.292, 20.638], [5.571, 4.852, 22.168], [7.83, 1.03, 21.942], [0.819, 5.077, 21.913], [3.042, 0.92, 21.834]]}, "structure_relaxed_in_r2scan": {"lattice_angstrom": [[9.318, 0.0, 0.0], [-4.659, 8.069, 0.0], [-0.555, -1.889, 38.263]], "species": ["Sn", "Sn", "Sn", "Sn", "Au", "Au", "Au", "Au", "Sn", "Sn", "Sn", "Sn", "Sn", "Al", "N", "N", "N", "N", "N", "N", "N", "N", "N", "Al", "Al", "Al", "Al", "Al", "Al", "Al", "Al", "Al", "N", "N", "N", "N", "N", "N", "N", "N", "N", "Al", "Al", "Al", "Al", "Al", "Al", "Al", "Al", "Al", "N", "N", "N", "N", "N", "N", "N", "N", "N", "Al", "Al", "Al", "Al", "Al", "Al", "Al", "Al", "Al", "N", "N", "N", "N", "N", "N", "N", "N", "N", "Al", "Al", "Al", "Al", "Al", "Al", "Al", "Al", "Al", "N", "N", "N", "N", "N", "N", "N", "N", "N", "Al", "Al", "Al", "Al", "Al", "Al", "Al", "Al", "Al", "N", "N", "N", "N", "N", "N", "N", "N", "N", "Al", "Al", "Al", "Al", "Al", "Al", "Al", "Al", "Al", "N", "N", "N", "N", "N", "N", "N", "N", "N", "Al", "Al", "Al", "Al", "Al", "Al", "Al", "Al", "Al", "N", "N", "N", "N", "N", "N", "N", "N", "N", "Al", "Al", "Al", "Al", "Al", "Al", "Al", "Al", "Al", "N", "N", "N", "N", "N", "N", "N", "N", "N", "Al", "Al", "Al", "Al", "Al", "Al", "Al", "Al", "Al", "Au", "Au", "Au", "Au", "Au", "Au", "Sn", "Sn", "Sn", "Sn", "Sn", "Sn", "Sn", "Sn", "Au", "Au", "Au", "Au", "Sn", "Sn", "Sn", "Sn", "Au", "Au", "Au", "Au", "Sn", "Sn", "Sn", "Sn", "Au", "Au", "Au", "Au"], "cartesian_positions_angstrom": [[6.084, 1.583, -15.619], [1.283, 1.448, -15.421], [3.599, 5.455, -15.481], [-0.761, 5.574, -15.228], [3.064, 2.775, -13.695], [5.772, 2.502, -13.066], [3.146, 5.612, -12.819], [-0.328, 5.579, -12.522], [1.467, 7.83, -12.541], [0.057, -0.049, -12.487], [3.066, 0.189, -12.466], [-0.962, 2.879, -12.488], [6.089, 5.249, -12.469], [3.087, 3.467, -11.345], [1.549, 8.06, -10.31], [-1.499, 2.707, -10.28], [-4.65, 8.051, -10.261], [-0.022, 5.404, -10.186], [3.1, 5.244, -10.238], [6.2, 5.36, -10.235], [3.096, 0.023, -10.223], [4.54, 2.744, -10.219], [1.666, 2.742, -10.222], [6.194, 1.825, -9.804], [3.098, 7.121, -9.742], [0.06, 1.807, -9.714], [-0.007, 7.176, -9.684], [-1.542, 4.491, -9.673], [-3.098, 7.157, -9.673], [1.474, 4.518, -9.593], [4.699, 4.498, -9.559], [3.106, 1.733, -9.516], [6.208, 1.802, -7.84], [3.103, 7.159, -7.813], [0.019, 1.792, -7.795], [-0.003, 7.187, -7.763], [-3.101, 7.166, -7.764], [-1.56, 4.484, -7.756], [1.539, 4.491, -7.71], [4.665, 4.492, -7.695], [3.106, 1.78, -7.667], [6.217, 0.012, -7.215], [7.764, 2.681, -7.214], [4.654, 8.066, -7.204], [-0.015, 5.393, -7.166], [4.679, 2.683, -7.159], [3.098, 5.388, -7.156], [1.543, 2.693, -7.146], [-3.094, 5.383, -7.146], [-1.553, 8.05, -7.14], [-0.003, -0.001, -5.29], [-1.553, 2.685, -5.294], [-3.102, 5.382, -5.254], [3.104, -0.008, -5.251], [1.547, 2.691, -5.254], [-0.006, 5.385, -5.264], [6.216, 0.005, -5.295], [4.668, 2.687, -5.261], [3.104, 5.385, -5.26], [3.104, 7.178, -4.685], [6.219, 1.791, -4.684], [4.66, 4.484, -4.681], [-3.111, 7.174, -4.676], [-0.005, 1.79, -4.686], [-1.552, 4.478, -4.684], [0.006, 7.175, -4.682], [3.107, 1.792, -4.683], [1.548, 4.487, -4.68], [3.106, 7.173, -2.781], [6.212, 1.793, -2.781], [4.659, 4.483, -2.781], [-3.106, 7.173, -2.781], [0.0, 1.793, -2.781], [-1.553, 4.483, -2.781], [0.0, 7.173, -2.781], [3.106, 1.793, -2.781], [1.553, 4.483, -2.781], [0.0, 0.0, -2.193], [-1.553, 2.69, -2.193], [-3.106, 5.38, -2.193], [3.106, 0.0, -2.193], [1.553, 2.69, -2.193], [0.0, 5.38, -2.193], [6.212, 0.0, -2.193], [4.659, 2.69, -2.193], [3.106, 5.38, -2.193], [0.0, 0.0, -0.294], [-1.553, 2.69, -0.294], [-3.106, 5.38, -0.294], [3.106, 0.0, -0.294], [1.553, 2.69, -0.294], [0.0, 5.38, -0.294], [6.212, 0.0, -0.294], [4.659, 2.69, -0.294], [3.106, 5.38, -0.294], [3.106, 7.173, 0.294], [6.212, 1.793, 0.294], [4.659, 4.483, 0.294], [-3.106, 7.173, 0.294], [0.0, 1.793, 0.294], [-1.553, 4.483, 0.294], [0.0, 7.173, 0.294], [3.106, 1.793, 0.294], [1.553, 4.483, 0.294], [3.106, 7.173, 2.193], [6.212, 1.793, 2.193], [4.659, 4.483, 2.193], [-3.106, 7.173, 2.193], [0.0, 1.793, 2.193], [-1.553, 4.483, 2.193], [0.0, 7.173, 2.193], [3.106, 1.793, 2.193], [1.553, 4.483, 2.193], [0.0, 0.0, 2.781], [-1.553, 2.69, 2.781], [-3.106, 5.38, 2.781], [3.106, 0.0, 2.781], [1.553, 2.69, 2.781], [0.0, 5.38, 2.781], [6.212, 0.0, 2.781], [4.659, 2.69, 2.781], [3.106, 5.38, 2.781], [0.004, 0.001, 4.682], [-1.552, 2.696, 4.682], [-3.101, 5.384, 4.684], [3.106, -0.007, 4.684], [1.546, 2.688, 4.684], [-0.007, 5.386, 4.683], [6.211, 0.001, 4.686], [4.663, 2.687, 4.68], [3.104, 5.387, 4.68], [3.11, 7.185, 5.274], [6.223, 1.793, 5.274], [4.662, 4.487, 5.248], [-3.107, 7.175, 5.284], [-0.013, 1.788, 5.278], [-1.552, 4.484, 5.284], [0.002, 7.175, 5.285], [3.105, 1.787, 5.249], [1.546, 4.489, 5.25], [3.103, 1.785, 7.138], [1.542, 4.491, 7.14], [4.657, 4.486, 7.136], [6.232, 1.795, 7.176], [3.116, 7.194, 7.176], [-0.023, 1.783, 7.184], [-3.104, 7.175, 7.198], [-1.552, 4.488, 7.198], [0.004, 7.178, 7.203], [1.543, 2.688, 7.686], [4.661, 2.687, 7.691], [3.102, 5.389, 7.696], [3.105, 0.012, 7.775], [0.007, 5.378, 7.779], [6.196, 5.373, 7.765], [6.224, 0.009, 7.792], [-1.553, 2.702, 7.819], [-4.65, 8.069, 7.82], [1.537, 2.686, 9.551], [4.656, 2.679, 9.563], [3.094, 5.39, 9.569], [3.108, 0.044, 9.699], [6.151, 5.348, 9.671], [0.034, 5.367, 9.706], [6.234, 0.013, 9.71], [-1.55, 2.729, 9.763], [-4.624, 8.06, 9.768], [3.091, 1.868, 10.184], [1.606, 4.44, 10.195], [4.584, 4.441, 10.194], [-0.013, 7.173, 10.295], [6.178, 1.83, 10.311], [3.122, 7.133, 10.314], [0.034, 1.82, 10.318], [-3.048, 7.121, 10.35], [-1.575, 4.562, 10.354], [3.089, 3.585, 12.27], [-1.741, 6.197, 12.481], [0.687, 7.626, 12.694], [0.681, 2.257, 12.733], [5.594, 2.338, 12.762], [3.201, 6.398, 12.784], [2.973, 0.83, 13.528], [5.436, 4.975, 13.511], [0.651, 4.929, 13.561], [7.831, 0.957, 13.482], [-1.57, 6.154, 15.558], [5.437, 2.215, 15.572], [0.878, 2.264, 15.64], [3.174, 6.256, 15.604], [5.47, 4.847, 16.512], [7.857, 0.898, 16.339], [0.858, 4.946, 16.434], [3.189, 0.762, 16.387], [-1.64, 3.575, 17.942], [-3.855, 7.609, 17.875], [3.144, 3.605, 17.823], [0.794, 7.619, 17.815], [5.353, 5.062, 19.327], [7.588, 0.892, 19.136], [0.515, 5.026, 19.153], [3.086, 1.012, 19.119], [5.501, 2.347, 20.641], [3.134, 6.378, 20.541], [0.784, 2.324, 20.533], [-1.619, 6.287, 20.673], [5.551, 4.867, 22.175], [7.887, 1.086, 21.955], [0.836, 5.06, 21.923], [3.078, 0.898, 21.841]]}}, {"contact_face": "(10-10)", "contact_strains_percent": [7.0, -4.1], "area_angstrom2": 50.1, "formula": "Al54Au18N54Sn16", "electron_barrier_eV": 2.36, "hole_barrier_eV": 3.25, "interface_energy_J_per_m2": 1.91, "rough_electron_barrier_at_the_opposite_face_eV": 3.04, "k_mesh": [6, 4, 1], "largest_force_eV_per_angstrom": 0.095, "relaxation_settled": true, "thickest_mixed_layer_angstrom": 0.0, "contact_atoms": 34, "contact_atoms_over_3.6_angstrom_from_the_semiconductors": 24, "structure_from_the_learned_potential": {"lattice_angstrom": [[0.0, 5.38, 0.0], [-9.318, 0.0, 0.0], [3.381, 0.375, 38.223]], "species": ["Au", "Au", "Au", "Au", "Au", "Sn", "Sn", "Sn", "Sn", "N", "N", "N", "N", "N", "N", "Al", "Al", "Al", "Al", "Al", "Al", "N", "N", "N", "N", "N", "N", "Al", "Al", "Al", "Al", "Al", "Al", "N", "N", "N", "N", "N", "N", "Al", "Al", "Al", "Al", "Al", "Al", "N", "N", "N", "N", "N", "N", "Al", "Al", "Al", "Al", "Al", "Al", "N", "N", "N", "N", "N", "N", "Al", "Al", "Al", "Al", "Al", "Al", "N", "N", "N", "N", "N", "N", "Al", "Al", "Al", "Al", "Al", "Al", "N", "N", "N", "N", "N", "N", "Al", "Al", "Al", "Al", "Al", "Al", "N", "N", "N", "N", "N", "N", "Al", "Al", "Al", "Al", "Al", "Al", "N", "N", "N", "N", "N", "N", "Al", "Al", "Al", "Al", "Al", "Al", "Au", "Au", "Au", "Au", "Au", "Sn", "Sn", "Sn", "Sn", "Au", "Au", "Au", "Au", "Sn", "Sn", "Sn", "Sn", "Au", "Au", "Au", "Au", "Sn", "Sn", "Sn", "Sn"], "cartesian_positions_angstrom": [[-8.035, 2.644, -15.385], [-3.434, 2.522, -14.952], [-5.663, 4.294, -14.592], [-1.002, 4.222, -14.55], [-4.608, 2.744, -12.417], [-7.486, 2.692, -12.497], [-9.096, 0.117, -12.461], [-1.729, 2.424, -12.495], [-4.763, 0.099, -12.042], [-9.317, 0.002, -10.292], [-1.572, 2.681, -10.307], [-3.211, 5.375, -10.272], [-7.744, 2.686, -10.271], [-6.123, -0.004, -10.255], [-4.662, 2.69, -10.138], [-1.606, 4.495, -9.764], [-7.724, 4.491, -9.721], [0.0, 1.811, -9.699], [-3.119, 1.771, -9.657], [-6.205, 1.779, -9.637], [-4.653, 4.44, -9.508], [-1.561, 4.486, -7.836], [-7.758, 4.49, -7.811], [-0.002, 1.802, -7.807], [-3.096, 1.786, -7.76], [-6.219, 1.785, -7.747], [-4.659, 4.472, -7.666], [-0.005, 0.001, -7.214], [-1.55, 2.7, -7.19], [-7.771, 2.698, -7.184], [-3.088, 5.378, -7.153], [-6.226, -0.001, -7.142], [-4.657, 2.664, -7.138], [-6.221, 5.377, -5.258], [-7.77, 2.693, -5.286], [-3.096, 5.378, -5.265], [-4.658, 2.678, -5.254], [-0.002, 0.0, -5.305], [-1.55, 2.695, -5.29], [-7.774, 4.482, -4.678], [-0.002, 1.792, -4.687], [-4.658, 4.481, -4.679], [-6.219, 1.793, -4.673], [-1.546, 4.483, -4.678], [-3.099, 1.792, -4.674], [-7.765, 4.483, -2.781], [0.0, 1.793, -2.781], [-4.659, 4.483, -2.781], [-6.212, 1.793, -2.781], [-1.553, 4.483, -2.781], [-3.106, 1.793, -2.781], [-6.212, 5.38, -2.193], [-7.765, 2.69, -2.193], [-3.106, 5.38, -2.193], [-4.659, 2.69, -2.193], [0.0, 0.0, -2.193], [-1.553, 2.69, -2.193], [-6.212, 5.38, -0.294], [-7.765, 2.69, -0.294], [-3.106, 5.38, -0.294], [-4.659, 2.69, -0.294], [0.0, 0.0, -0.294], [-1.553, 2.69, -0.294], [-7.765, 4.483, 0.294], [0.0, 1.793, 0.294], [-4.659, 4.483, 0.294], [-6.212, 1.793, 0.294], [-1.553, 4.483, 0.294], [-3.106, 1.793, 0.294], [-7.765, 4.483, 2.193], [0.0, 1.793, 2.193], [-4.659, 4.483, 2.193], [-6.212, 1.793, 2.193], [-1.553, 4.483, 2.193], [-3.106, 1.793, 2.193], [-6.212, 5.38, 2.781], [-7.765, 2.69, 2.781], [-3.106, 5.38, 2.781], [-4.659, 2.69, 2.781], [0.0, 0.0, 2.781], [-1.553, 2.69, 2.781], [-6.211, 5.38, 4.693], [-7.764, 2.689, 4.688], [-3.107, 5.38, 4.692], [-4.66, 2.687, 4.696], [-0.0, 0.004, 4.694], [-1.554, 2.689, 4.688], [-7.764, 4.481, 5.256], [-0.0, 1.801, 5.261], [-4.659, 4.481, 5.26], [-6.216, 1.793, 5.265], [-1.554, 4.481, 5.256], [-3.104, 1.793, 5.264], [-1.552, 4.483, 7.168], [-7.764, 4.481, 7.17], [-4.659, 4.475, 7.181], [-0.0, 1.814, 7.181], [-6.22, 1.792, 7.191], [-3.098, 1.792, 7.19], [0.001, 0.013, 7.701], [-6.216, 5.371, 7.73], [-3.101, 5.371, 7.729], [-4.659, 2.678, 7.732], [-1.552, 2.703, 7.754], [-7.767, 2.701, 7.757], [0.001, 0.041, 9.596], [-6.216, 5.347, 9.659], [-3.102, 5.35, 9.656], [-4.661, 2.658, 9.67], [-1.554, 2.722, 9.716], [-7.769, 2.716, 9.723], [-4.658, 4.457, 10.22], [-6.226, 1.755, 10.26], [-3.094, 1.757, 10.259], [-1.508, 4.534, 10.282], [-7.811, 4.531, 10.285], [-0.008, 1.792, 10.268], [-7.286, 0.884, 12.48], [-1.962, 0.899, 12.456], [0.026, 4.399, 12.611], [-4.635, 2.044, 12.603], [-4.631, 4.743, 12.804], [-2.278, 3.361, 13.691], [-6.99, 3.36, 13.694], [0.015, 0.505, 15.151], [-4.646, 0.572, 15.339], [-7.046, 1.893, 16.206], [-2.246, 1.898, 16.205], [-6.963, 4.575, 16.384], [-2.339, 4.579, 16.377], [-4.647, 3.205, 17.374], [0.012, 3.247, 17.39], [-6.97, 0.553, 18.864], [-2.292, 0.577, 18.854], [0.046, 1.911, 20.017], [-4.646, 1.886, 19.894], [0.002, 4.62, 19.891], [-4.614, 4.582, 19.917], [-7.031, 3.326, 21.148], [-2.257, 3.281, 21.121], [0.104, 0.335, 22.569], [-4.528, 0.399, 22.539]]}, "structure_relaxed_in_r2scan": {"lattice_angstrom": [[0.0, 5.38, 0.0], [-9.318, 0.0, 0.0], [3.499, 0.352, 38.185]], "species": ["Au", "Au", "Au", "Au", "Au", "Sn", "Sn", "Sn", "Sn", "N", "N", "N", "N", "N", "N", "Al", "Al", "Al", "Al", "Al", "Al", "N", "N", "N", "N", "N", "N", "Al", "Al", "Al", "Al", "Al", "Al", "N", "N", "N", "N", "N", "N", "Al", "Al", "Al", "Al", "Al", "Al", "N", "N", "N", "N", "N", "N", "Al", "Al", "Al", "Al", "Al", "Al", "N", "N", "N", "N", "N", "N", "Al", "Al", "Al", "Al", "Al", "Al", "N", "N", "N", "N", "N", "N", "Al", "Al", "Al", "Al", "Al", "Al", "N", "N", "N", "N", "N", "N", "Al", "Al", "Al", "Al", "Al", "Al", "N", "N", "N", "N", "N", "N", "Al", "Al", "Al", "Al", "Al", "Al", "N", "N", "N", "N", "N", "N", "Al", "Al", "Al", "Al", "Al", "Al", "Au", "Au", "Au", "Au", "Au", "Sn", "Sn", "Sn", "Sn", "Au", "Au", "Au", "Au", "Sn", "Sn", "Sn", "Sn", "Au", "Au", "Au", "Au", "Sn", "Sn", "Sn", "Sn"], "cartesian_positions_angstrom": [[-8.276, 2.632, -15.51], [-3.333, 2.443, -14.828], [-5.721, 4.106, -14.593], [-1.095, 4.316, -14.582], [-4.628, 2.766, -12.368], [-7.588, 2.721, -12.519], [-9.05, 0.081, -12.451], [-1.657, 2.454, -12.469], [-4.794, 0.109, -12.055], [-9.313, 0.003, -10.267], [-1.567, 2.682, -10.282], [-3.201, 5.379, -10.257], [-7.741, 2.685, -10.255], [-6.123, -0.002, -10.233], [-4.66, 2.693, -10.108], [-1.603, 4.5, -9.755], [-7.72, 4.488, -9.714], [0.008, 1.811, -9.692], [-3.118, 1.773, -9.656], [-6.205, 1.785, -9.641], [-4.646, 4.444, -9.512], [-1.558, 4.486, -7.816], [-7.755, 4.49, -7.794], [0.001, 1.8, -7.789], [-3.093, 1.788, -7.747], [-6.218, 1.786, -7.736], [-4.656, 4.475, -7.659], [-0.002, -0.0, -7.21], [-1.548, 2.7, -7.188], [-7.767, 2.697, -7.183], [-3.086, 5.38, -7.155], [-6.223, 0.001, -7.145], [-4.655, 2.667, -7.145], [-6.219, 5.378, -5.253], [-7.768, 2.694, -5.277], [-3.094, 5.379, -5.259], [-4.656, 2.679, -5.252], [-0.0, 0.002, -5.295], [-1.548, 2.696, -5.281], [-7.771, 4.483, -4.681], [0.0, 1.793, -4.69], [-4.656, 4.481, -4.684], [-6.216, 1.794, -4.678], [-1.545, 4.484, -4.681], [-3.098, 1.793, -4.679], [-7.765, 4.483, -2.781], [0.0, 1.793, -2.781], [-4.659, 4.483, -2.781], [-6.212, 1.793, -2.781], [-1.553, 4.483, -2.781], [-3.106, 1.793, -2.781], [-6.212, 5.38, -2.193], [-7.765, 2.69, -2.193], [-3.106, 5.38, -2.193], [-4.659, 2.69, -2.193], [0.0, 0.0, -2.193], [-1.553, 2.69, -2.193], [-6.212, 5.38, -0.294], [-7.765, 2.69, -0.294], [-3.106, 5.38, -0.294], [-4.659, 2.69, -0.294], [0.0, 0.0, -0.294], [-1.553, 2.69, -0.294], [-7.765, 4.483, 0.294], [0.0, 1.793, 0.294], [-4.659, 4.483, 0.294], [-6.212, 1.793, 0.294], [-1.553, 4.483, 0.294], [-3.106, 1.793, 0.294], [-7.765, 4.483, 2.193], [0.0, 1.793, 2.193], [-4.659, 4.483, 2.193], [-6.212, 1.793, 2.193], [-1.553, 4.483, 2.193], [-3.106, 1.793, 2.193], [-6.212, 5.38, 2.781], [-7.765, 2.69, 2.781], [-3.106, 5.38, 2.781], [-4.659, 2.69, 2.781], [0.0, 0.0, 2.781], [-1.553, 2.69, 2.781], [-6.21, 5.385, 4.687], [-7.762, 2.695, 4.68], [-3.107, 5.385, 4.686], [-4.658, 2.691, 4.69], [0.001, 0.008, 4.688], [-1.555, 2.694, 4.681], [-7.763, 4.485, 5.265], [0.001, 1.808, 5.266], [-4.658, 4.486, 5.268], [-6.214, 1.798, 5.275], [-1.554, 4.486, 5.264], [-3.103, 1.798, 5.274], [-1.552, 4.492, 7.164], [-7.764, 4.49, 7.166], [-4.657, 4.483, 7.175], [0.003, 1.827, 7.166], [-6.218, 1.8, 7.188], [-3.099, 1.798, 7.186], [0.001, 0.031, 7.716], [-6.214, 5.378, 7.751], [-3.101, 5.378, 7.753], [-4.657, 2.688, 7.759], [-1.548, 2.709, 7.775], [-7.768, 2.708, 7.783], [0.001, 0.076, 9.586], [-6.211, 5.36, 9.654], [-3.105, 5.359, 9.661], [-4.655, 2.678, 9.676], [-1.555, 2.732, 9.7], [-7.759, 2.732, 9.719], [-4.659, 4.478, 10.246], [-6.219, 1.764, 10.283], [-3.09, 1.767, 10.275], [-1.496, 4.544, 10.269], [-7.818, 4.55, 10.272], [-0.003, 1.818, 10.347], [-7.49, 0.866, 12.44], [-1.829, 0.929, 12.425], [-0.04, 4.222, 12.559], [-4.697, 1.867, 12.621], [-4.747, 4.579, 12.818], [-2.371, 3.321, 13.66], [-7.068, 3.272, 13.732], [0.004, 0.359, 15.067], [-4.675, 0.757, 15.296], [-7.29, 1.847, 16.207], [-2.052, 1.841, 16.113], [-6.7, 4.534, 16.35], [-2.661, 4.513, 16.329], [-4.691, 3.015, 17.413], [-0.032, 3.482, 17.186], [-6.893, 0.413, 18.836], [-2.282, 0.52, 18.747], [0.056, 1.89, 19.495], [-4.693, 1.776, 19.892], [0.049, 4.594, 19.885], [-4.393, 4.468, 19.929], [-7.235, 3.063, 21.222], [-2.119, 3.081, 21.088], [0.028, 0.276, 22.456], [-4.389, 0.357, 22.558]]}}, {"contact_face": "(10-10)", "contact_strains_percent": [-4.1, -4.9], "area_angstrom2": 66.8, "formula": "Al72Au24N72Sn26", "electron_barrier_eV": 2.68, "hole_barrier_eV": 2.93, "interface_energy_J_per_m2": 1.89, "rough_electron_barrier_at_the_opposite_face_eV": 2.79, "k_mesh": [6, 2, 1], "largest_force_eV_per_angstrom": 0.081, "relaxation_settled": true, "thickest_mixed_layer_angstrom": 0.0, "contact_atoms": 50, "contact_atoms_over_3.6_angstrom_from_the_semiconductors": 36, "structure_from_the_learned_potential": {"lattice_angstrom": [[0.0, 5.38, 0.0], [-12.424, 0.0, 0.0], [-5.806, -1.737, 39.685]], "species": ["Au", "Au", "Au", "Au", "Au", "Au", "Sn", "Sn", "Sn", "Sn", "Sn", "Sn", "Sn", "Sn", "N", "N", "N", "N", "N", "N", "N", "N", "Al", "Al", "Al", "Al", "Al", "Al", "Al", "Al", "N", "N", "N", "N", "N", "N", "N", "N", "Al", "Al", "Al", "Al", "Al", "Al", "Al", "Al", "N", "N", "N", "N", "N", "N", "N", "N", "Al", "Al", "Al", "Al", "Al", "Al", "Al", "Al", "N", "N", "N", "N", "N", "N", "N", "N", "Al", "Al", "Al", "Al", "Al", "Al", "Al", "Al", "N", "N", "N", "N", "N", "N", "N", "N", "Al", "Al", "Al", "Al", "Al", "Al", "Al", "Al", "N", "N", "N", "N", "N", "N", "N", "N", "Al", "Al", "Al", "Al", "Al", "Al", "Al", "Al", "N", "N", "N", "N", "N", "N", "N", "N", "Al", "Al", "Al", "Al", "Al", "Al", "Al", "Al", "N", "N", "N", "N", "N", "N", "N", "N", "Al", "Al", "Al", "Al", "Al", "Al", "Al", "Al", "N", "N", "N", "N", "N", "N", "N", "N", "Al", "Al", "Al", "Al", "Al", "Al", "Al", "Al", "Au", "Au", "Au", "Au", "Au", "Au", "Sn", "Sn", "Sn", "Sn", "Sn", "Sn", "Au", "Au", "Au", "Au", "Au", "Au", "Sn", "Sn", "Sn", "Sn", "Sn", "Sn", "Au", "Au", "Au", "Au", "Au", "Au", "Sn", "Sn", "Sn", "Sn", "Sn", "Sn"], "cartesian_positions_angstrom": [[-1.553, 4.124, -15.242], [-7.194, 2.609, -15.292], [-11.258, 2.659, -15.331], [-6.987, 5.273, -15.259], [-11.387, 5.327, -15.281], [-3.102, 1.856, -14.579], [-3.106, 5.27, -12.487], [-4.776, 2.714, -12.471], [-1.417, 2.698, -12.452], [-6.2, 0.012, -12.49], [-9.31, 0.004, -12.46], [0.007, 0.01, -12.468], [-7.804, 2.704, -12.496], [-10.826, 2.706, -12.495], [-3.108, -0.001, -10.273], [-4.656, 2.685, -10.272], [-6.212, 5.374, -10.265], [-1.557, 2.686, -10.254], [-7.765, 2.686, -10.268], [-0.002, -0.001, -10.24], [-9.319, -0.002, -10.251], [-10.872, 2.688, -10.263], [-3.107, 1.787, -9.672], [-4.66, 4.481, -9.665], [-6.216, 1.788, -9.669], [-1.554, 4.484, -9.657], [-7.766, 4.479, -9.666], [0.005, 1.79, -9.653], [-9.319, 1.791, -9.663], [-10.871, 4.48, -9.658], [-3.107, 1.79, -7.783], [-4.659, 4.48, -7.78], [-6.212, 1.792, -7.782], [-1.556, 4.482, -7.773], [0.0, 1.794, -7.77], [-7.764, 4.481, -7.777], [-9.317, 1.793, -7.776], [-10.87, 4.481, -7.771], [-3.108, -0.001, -7.168], [-4.659, 2.687, -7.17], [-1.555, 2.688, -7.168], [-6.212, -0.002, -7.171], [-0.0, -0.002, -7.167], [-7.764, 2.689, -7.169], [-9.317, -0.001, -7.168], [-10.87, 2.689, -7.164], [-9.317, -0.001, -5.277], [-10.87, 2.688, -5.276], [-6.211, 5.378, -5.28], [-7.764, 2.688, -5.279], [-3.107, 5.379, -5.279], [-4.659, 2.688, -5.28], [-0.001, -0.002, -5.277], [-1.555, 2.688, -5.278], [-10.871, 4.482, -4.675], [-0.0, 1.792, -4.676], [-7.765, 4.482, -4.676], [-9.317, 1.792, -4.675], [-4.659, 4.482, -4.676], [-6.212, 1.792, -4.676], [-1.554, 4.482, -4.676], [-3.107, 1.792, -4.675], [-10.871, 4.483, -2.781], [0.0, 1.793, -2.781], [-7.765, 4.483, -2.781], [-9.318, 1.793, -2.781], [-4.659, 4.483, -2.781], [-6.212, 1.793, -2.781], [-1.553, 4.483, -2.781], [-3.106, 1.793, -2.781], [-9.318, 0.0, -2.193], [-10.871, 2.69, -2.193], [-6.212, 5.38, -2.193], [-7.765, 2.69, -2.193], [-3.106, 5.38, -2.193], [-4.659, 2.69, -2.193], [0.0, 0.0, -2.193], [-1.553, 2.69, -2.193], [-9.318, 0.0, -0.294], [-10.871, 2.69, -0.294], [-6.212, 5.38, -0.294], [-7.765, 2.69, -0.294], [-3.106, 5.38, -0.294], [-4.659, 2.69, -0.294], [0.0, 0.0, -0.294], [-1.553, 2.69, -0.294], [-10.871, 4.483, 0.294], [0.0, 1.793, 0.294], [-7.765, 4.483, 0.294], [-9.318, 1.793, 0.294], [-4.659, 4.483, 0.294], [-6.212, 1.793, 0.294], [-1.553, 4.483, 0.294], [-3.106, 1.793, 0.294], [-10.871, 4.483, 2.193], [0.0, 1.793, 2.193], [-7.765, 4.483, 2.193], [-9.318, 1.793, 2.193], [-4.659, 4.483, 2.193], [-6.212, 1.793, 2.193], [-1.553, 4.483, 2.193], [-3.106, 1.793, 2.193], [-9.318, 0.0, 2.781], [-10.871, 2.69, 2.781], [-6.212, 5.38, 2.781], [-7.765, 2.69, 2.781], [-3.106, 5.38, 2.781], [-4.659, 2.69, 2.781], [0.0, 0.0, 2.781], [-1.553, 2.69, 2.781], [-9.316, -0.001, 4.688], [-10.871, 2.691, 4.697], [-6.211, 5.381, 4.691], [-7.764, 2.689, 4.688], [-3.106, 5.381, 4.691], [-4.658, 2.688, 4.687], [-0.002, -0.001, 4.688], [-1.553, 2.689, 4.689], [-10.871, 4.491, 5.26], [-0.003, 1.79, 5.26], [-7.763, 4.481, 5.261], [-9.314, 1.79, 5.26], [-4.658, 4.48, 5.258], [-6.212, 1.796, 5.263], [-1.555, 4.482, 5.262], [-3.106, 1.795, 5.264], [-4.657, 4.475, 7.17], [-0.001, 1.787, 7.18], [-9.315, 1.787, 7.179], [-10.87, 4.501, 7.178], [-7.759, 4.478, 7.179], [-1.557, 4.48, 7.18], [-6.214, 1.802, 7.183], [-3.102, 1.8, 7.184], [-10.87, 2.702, 7.7], [-6.201, 0.003, 7.726], [-3.115, 0.003, 7.731], [-9.303, 5.374, 7.745], [-1.545, 2.692, 7.746], [-4.657, 2.688, 7.75], [-0.013, 5.373, 7.747], [-7.772, 2.69, 7.747], [-10.87, 2.729, 9.607], [-6.177, 0.012, 9.636], [-3.143, 0.011, 9.645], [-9.269, 5.361, 9.693], [-1.502, 2.684, 9.691], [-4.655, 2.672, 9.696], [-0.044, 5.359, 9.699], [-7.815, 2.679, 9.695], [-12.363, 1.778, 10.204], [-9.382, 1.778, 10.216], [-6.24, 1.805, 10.276], [-3.073, 1.806, 10.278], [-10.867, 4.518, 10.274], [-4.664, 4.458, 10.277], [-7.691, 4.482, 10.287], [-1.628, 4.484, 10.301], [-10.853, 0.948, 12.433], [-6.512, 3.513, 12.509], [-2.769, 3.513, 12.532], [-2.598, 0.781, 12.672], [-6.655, 0.779, 12.678], [-10.835, 3.641, 12.726], [-0.55, 2.259, 14.016], [-8.719, 2.233, 14.003], [-4.64, 2.13, 14.173], [-10.955, 5.042, 15.137], [-6.781, 4.803, 15.183], [-2.677, 4.816, 15.202], [-0.639, 0.888, 16.576], [-4.739, 0.842, 16.695], [-8.822, 0.877, 16.556], [-0.529, 3.576, 16.62], [-4.742, 3.54, 16.712], [-8.947, 3.566, 16.578], [-10.932, 2.194, 18.039], [-2.633, 2.224, 18.054], [-6.848, 2.207, 18.055], [-0.571, 4.94, 19.138], [-4.758, 4.94, 19.23], [-8.892, 4.899, 19.114], [-2.639, 0.851, 20.622], [-6.918, 0.876, 20.637], [-10.884, 0.893, 20.628], [-2.629, 3.553, 20.559], [-6.851, 3.568, 20.573], [-10.964, 3.592, 20.577], [-0.564, 2.204, 21.97], [-4.733, 2.215, 21.894], [-8.916, 2.313, 22.151], [-2.609, 4.797, 23.149], [-6.954, 4.945, 23.214], [-10.728, 4.931, 23.171]]}, "structure_relaxed_in_r2scan": {"lattice_angstrom": [[0.0, 5.38, 0.0], [-12.424, 0.0, 0.0], [-5.802, -1.729, 39.709]], "species": ["Au", "Au", "Au", "Au", "Au", "Au", "Sn", "Sn", "Sn", "Sn", "Sn", "Sn", "Sn", "Sn", "N", "N", "N", "N", "N", "N", "N", "N", "Al", "Al", "Al", "Al", "Al", "Al", "Al", "Al", "N", "N", "N", "N", "N", "N", "N", "N", "Al", "Al", "Al", "Al", "Al", "Al", "Al", "Al", "N", "N", "N", "N", "N", "N", "N", "N", "Al", "Al", "Al", "Al", "Al", "Al", "Al", "Al", "N", "N", "N", "N", "N", "N", "N", "N", "Al", "Al", "Al", "Al", "Al", "Al", "Al", "Al", "N", "N", "N", "N", "N", "N", "N", "N", "Al", "Al", "Al", "Al", "Al", "Al", "Al", "Al", "N", "N", "N", "N", "N", "N", "N", "N", "Al", "Al", "Al", "Al", "Al", "Al", "Al", "Al", "N", "N", "N", "N", "N", "N", "N", "N", "Al", "Al", "Al", "Al", "Al", "Al", "Al", "Al", "N", "N", "N", "N", "N", "N", "N", "N", "Al", "Al", "Al", "Al", "Al", "Al", "Al", "Al", "N", "N", "N", "N", "N", "N", "N", "N", "Al", "Al", "Al", "Al", "Al", "Al", "Al", "Al", "Au", "Au", "Au", "Au", "Au", "Au", "Sn", "Sn", "Sn", "Sn", "Sn", "Sn", "Au", "Au", "Au", "Au", "Au", "Au", "Sn", "Sn", "Sn", "Sn", "Sn", "Sn", "Au", "Au", "Au", "Au", "Au", "Au", "Sn", "Sn", "Sn", "Sn", "Sn", "Sn"], "cartesian_positions_angstrom": [[-1.577, 4.161, -15.25], [-7.216, 2.591, -15.349], [-11.264, 2.647, -15.378], [-6.96, 5.252, -15.314], [-11.43, 5.316, -15.322], [-3.124, 1.932, -14.641], [-3.104, 5.299, -12.494], [-4.777, 2.715, -12.466], [-1.435, 2.701, -12.456], [-6.192, 0.012, -12.524], [-9.322, 0.007, -12.441], [-0.006, 0.003, -12.477], [-7.802, 2.714, -12.557], [-10.836, 2.713, -12.532], [-3.104, 0.006, -10.235], [-4.654, 2.689, -10.239], [-6.211, 5.376, -10.238], [-1.553, 2.69, -10.22], [-7.766, 2.689, -10.254], [0.001, 0.0, -10.211], [-9.318, -0.0, -10.22], [-10.869, 2.691, -10.24], [-3.105, 1.793, -9.664], [-4.66, 4.488, -9.667], [-6.218, 1.79, -9.676], [-1.552, 4.489, -9.656], [-7.761, 4.478, -9.672], [0.009, 1.793, -9.656], [-9.316, 1.798, -9.668], [-10.871, 4.48, -9.659], [-3.107, 1.792, -7.759], [-4.657, 4.481, -7.763], [-6.211, 1.793, -7.768], [-1.555, 4.482, -7.754], [0.002, 1.795, -7.753], [-7.763, 4.481, -7.764], [-9.316, 1.793, -7.761], [-10.869, 4.481, -7.754], [-3.107, -0.0, -7.171], [-4.66, 2.688, -7.174], [-1.554, 2.689, -7.17], [-6.212, -0.0, -7.179], [0.001, -0.001, -7.172], [-7.763, 2.69, -7.176], [-9.315, -0.001, -7.175], [-10.867, 2.689, -7.17], [-9.316, -0.0, -5.272], [-10.87, 2.689, -5.268], [-6.211, 5.38, -5.275], [-7.763, 2.689, -5.273], [-3.107, 5.379, -5.27], [-4.659, 2.69, -5.272], [0.0, -0.001, -5.27], [-1.554, 2.689, -5.269], [-10.87, 4.483, -4.682], [0.0, 1.793, -4.682], [-7.764, 4.483, -4.683], [-9.316, 1.793, -4.682], [-4.66, 4.483, -4.682], [-6.212, 1.793, -4.683], [-1.553, 4.483, -4.682], [-3.106, 1.793, -4.681], [-10.871, 4.483, -2.781], [0.0, 1.793, -2.781], [-7.765, 4.483, -2.781], [-9.318, 1.793, -2.781], [-4.659, 4.483, -2.781], [-6.212, 1.793, -2.781], [-1.553, 4.483, -2.781], [-3.106, 1.793, -2.781], [-9.318, 0.0, -2.193], [-10.871, 2.69, -2.193], [-6.212, 5.38, -2.193], [-7.765, 2.69, -2.193], [-3.106, 5.38, -2.193], [-4.659, 2.69, -2.193], [0.0, 0.0, -2.193], [-1.553, 2.69, -2.193], [-9.318, 0.0, -0.294], [-10.871, 2.69, -0.294], [-6.212, 5.38, -0.294], [-7.765, 2.69, -0.294], [-3.106, 5.38, -0.294], [-4.659, 2.69, -0.294], [0.0, 0.0, -0.294], [-1.553, 2.69, -0.294], [-10.871, 4.483, 0.294], [0.0, 1.793, 0.294], [-7.765, 4.483, 0.294], [-9.318, 1.793, 0.294], [-4.659, 4.483, 0.294], [-6.212, 1.793, 0.294], [-1.553, 4.483, 0.294], [-3.106, 1.793, 0.294], [-10.871, 4.483, 2.193], [0.0, 1.793, 2.193], [-7.765, 4.483, 2.193], [-9.318, 1.793, 2.193], [-4.659, 4.483, 2.193], [-6.212, 1.793, 2.193], [-1.553, 4.483, 2.193], [-3.106, 1.793, 2.193], [-9.318, 0.0, 2.781], [-10.871, 2.69, 2.781], [-6.212, 5.38, 2.781], [-7.765, 2.69, 2.781], [-3.106, 5.38, 2.781], [-4.659, 2.69, 2.781], [0.0, 0.0, 2.781], [-1.553, 2.69, 2.781], [-9.316, -0.003, 4.679], [-10.871, 2.69, 4.688], [-6.212, 5.379, 4.684], [-7.765, 2.688, 4.68], [-3.106, 5.38, 4.683], [-4.659, 2.686, 4.68], [-0.003, -0.003, 4.679], [-1.553, 2.689, 4.681], [-10.871, 4.49, 5.268], [-0.004, 1.788, 5.268], [-7.764, 4.479, 5.271], [-9.315, 1.788, 5.267], [-4.659, 4.477, 5.267], [-6.213, 1.795, 5.273], [-1.555, 4.48, 5.273], [-3.105, 1.794, 5.274], [-4.659, 4.469, 7.161], [-0.002, 1.781, 7.168], [-9.318, 1.781, 7.167], [-10.872, 4.499, 7.17], [-7.761, 4.475, 7.173], [-1.56, 4.476, 7.175], [-6.217, 1.798, 7.176], [-3.102, 1.796, 7.178], [-10.872, 2.699, 7.718], [-6.201, -0.0, 7.748], [-3.12, -0.001, 7.756], [-9.305, 5.369, 7.774], [-1.542, 2.686, 7.773], [-4.659, 2.682, 7.777], [-0.016, 5.369, 7.775], [-7.778, 2.684, 7.771], [-10.872, 2.728, 9.593], [-6.178, 0.009, 9.634], [-3.149, 0.006, 9.646], [-9.274, 5.356, 9.696], [-1.496, 2.677, 9.688], [-4.657, 2.662, 9.694], [-0.045, 5.357, 9.698], [-7.824, 2.673, 9.686], [-12.349, 1.777, 10.242], [-9.397, 1.775, 10.244], [-6.247, 1.804, 10.298], [-3.067, 1.804, 10.301], [-10.871, 4.512, 10.306], [-4.669, 4.448, 10.302], [-7.686, 4.477, 10.302], [-1.634, 4.481, 10.316], [-10.865, 0.983, 12.411], [-6.488, 3.535, 12.473], [-2.785, 3.528, 12.499], [-2.591, 0.802, 12.679], [-6.677, 0.809, 12.684], [-10.864, 3.657, 12.728], [-0.56, 2.276, 14.041], [-8.735, 2.26, 14.012], [-4.638, 2.145, 14.178], [-10.945, 5.086, 15.114], [-6.785, 4.801, 15.169], [-2.67, 4.813, 15.192], [-0.654, 0.894, 16.577], [-4.731, 0.855, 16.688], [-8.796, 0.882, 16.547], [-0.498, 3.587, 16.617], [-4.75, 3.552, 16.706], [-8.963, 3.572, 16.576], [-10.929, 2.166, 18.018], [-2.631, 2.251, 18.036], [-6.842, 2.207, 18.046], [-0.563, 4.963, 19.133], [-4.756, 4.962, 19.223], [-8.873, 4.901, 19.086], [-2.646, 0.856, 20.612], [-6.946, 0.89, 20.655], [-10.831, 0.905, 20.629], [-2.614, 3.56, 20.544], [-6.825, 3.583, 20.54], [-10.961, 3.602, 20.509], [-0.549, 2.195, 21.93], [-4.729, 2.223, 21.868], [-8.913, 2.371, 22.14], [-2.621, 4.77, 23.168], [-6.95, 4.97, 23.213], [-10.732, 4.935, 23.155]]}}], "notes_on_the_results": {"known_limit": "This design's search didn't favour stoichiometric faces.", "notes": ["the chemical potentials given are in the middle of the range that the two crystals allow; the search could add or remove atoms at those, as if from a reservoir, and the interface energy includes what that gained; had the two crystals been their only source, with pure elements left over, the same cells would give about 1.8 J/m², or less if those elements reacted in turn"]}, "run_times": ["structure search with the learned potential PET-MAD, 4 runs (142 to 210 atoms): 599 to 782 s each on 16 vCPUs (AMD EPYC, Intel Xeon).", "r²SCAN relaxation in our DFT code, 4 runs (142 to 210 atoms): 298 to 426 s each on 16 vCPUs (AMD EPYC).", "r²SCAN single point in our DFT code (169 atoms): 473 s on 16 vCPUs (AMD EPYC).", "r²SCAN single point in our DFT code, 3 runs (142 to 210 atoms): 167 to 262 s each on 16 vCPUs (AMD EPYC)."]}